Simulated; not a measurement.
{"material": "Au(111) on TiO₂-ended SrTiO₃(001) (cubic perovskite structure)", "family": "metal films on oxides and halides", "design": {"metal": "Au(111)", "substrate": "SrTiO3(001):TiO2"}, "interface": "Au(111) on TiO₂-ended SrTiO₃(001) (cubic perovskite structure)", "metal_structure": "fcc", "model": "A clean film on a clean face, at 0 K. It is strained to a common cell with at least six of its atoms to a layer, and never to a smaller one or a multiple of that, even where the two lattices match, so it usually meets the face at many different sites. The work of adhesion is the work to part them, or twice the metal's surface energy if that is less. The contact angle follows from it by the Young–Dupré equation.", "method": "r²SCAN+rVV10 with PAW at 450 eV, in the DFT code. The learned potential PET-MAD searched for the face's reconstruction and the film's placing, and DFT relaxed the lowest that it found, with the ceramic's lower half held and the film's outer layers rigid. There is no dipole correction. Each material's crystal and surface energy, and an insulator's band edges, were calculated once beforehand, and aren't among this design's timed runs.", "check_against_measurements": {"summary": "The work of adhesion was compared with published wetting, mostly read at second hand (Harding 1970, Ogino 1973, Li 1992, Gladkikh 2015, and others). Nearly all is of liquid drops, whose works were divided by 0.78, the median ratio of the liquids' measured tensions to the calculated surface energies. On 46 pairs, changes were 0.73 J/m² off, against 0.84 for predicting none, but changes of substrate alone were no better than predicting none, and Fe, Co and Ni on silica came out about 1 J/m² too low. So the least change is supported only for a change of metal. A single contact angle, fitted to all pairs, does better, at 0.60. Pairs that reacted in the laboratory were left out, though some are allowed here, such as Ti on MgO. The angle was not scored, and the height and the barrier are unchecked. Three pairs that were found later, on Y₂O₃ and BaTiO₃, were missed by 0.4 to 0.6 J/m², and leave those figures nearly as they are. Only 16 of the listed crystals were compared, so the rest are unchecked, as are films of Sb, Bi and compounds.", "properties": {"work of adhesion": {"bar": "missed, with an error in a change of 0.73 J/m² where at most 0.45 was allowed, and 73% of signs right where 80% were needed", "least_change_taken_as_resolved": "0.8 J/m²"}}, "failed": {"a work of adhesion's change between two substrates": "an error in a change of 0.68 J/m², against a bar of 0.45 and 0.60 for predicting no change"}}, "warnings": ["A barrier below about 1 eV may be no barrier at all, since r²SCAN's Fermi level stops near its own conduction edge, which lies up to 0.8 eV below HSE06's.", "There is no Hubbard U, and no spin unless the metal is a magnet, so electrons that pass to the oxide's cations are poorly described."], "work_of_adhesion_J_per_m2": 0.88, "work_to_part_J_per_m2": 0.88, "work_to_part_before_sides_relax_J_per_m2": 0.95, "work_to_part_by_PET_MAD_J_per_m2": 0.32, "contact_angle_degrees": 107, "metal_surface_energy_J_per_m2": 1.22, "ceramic_surface_energy_mean_of_both_faces_J_per_m2": 1.43, "first_layer_above_highest_ceramic_atom_angstrom": 2.54, "first_layer_to_nearest_ceramic_atom": {"Au–Sr": {"least_angstrom": 4.53, "mean_angstrom": 4.75}, "Au–O": {"least_angstrom": 2.48, "mean_angstrom": 2.84}, "Au–Ti": {"least_angstrom": 2.84, "mean_angstrom": 3.12}}, "in_the_top_angstrom_of_a_cell_of_the_bare_face": "2 O and 1 Ti", "area_angstrom2": 91.1, "film_principal_strains": [0.0569, -0.0131], "angle_as_laid_between_film_shortest_in_plane_bond_and_face_shortest_repeat_degrees": 0.0, "k_mesh": [3, 3, 1], "electron_barrier_with_HSE06_edges_eV": 0.81, "ceramic_HSE06_gap_on_its_mesh_eV": 3.36, "barrier_range_over_the_middle_atoms_eV": 0.27, "barrier_definition": "The bulk's HSE06 conduction edge, lined up on the electrostatic potential at the slab's middle atoms, less the slab's r²SCAN+rVV10 Fermi level. The range is the span of those atoms' line-ups. That span is between single sites of a thin, relaxed slab, and isn't the mean's error. In 173 test designs the innermost atoms alone moved the mean by at most about 0.25 eV.", "bulk_HSE06_and_r2SCAN_edges_seconds_on_16_CPUs": 19, "structure_relaxed_by_PET_MAD": {"cell_angstrom": [[3.897, 7.794, 0.0], [-7.794, 7.794, 0.0], [0.0, 0.0, 30.581]], "elements": ["Sr", "Sr", "Sr", "Sr", "Sr", "Sr", "O", "O", "O", "O", "O", "O", "Ti", "Ti", "Ti", "Ti", "Ti", "Ti", "O", "O", "O", "O", "O", "O", "O", "O", "O", "O", "O", "O", "Sr", "Sr", "Sr", "Sr", "Sr", "Sr", "O", "O", "O", "O", "O", "O", "Ti", "Ti", "Ti", "Ti", "Ti", "Ti", "O", "O", "O", "O", "O", "O", "O", "O", "O", "O", "O", "O", "Sr", "Sr", "Sr", "Sr", "Sr", "Sr", "O", "O", "O", "O", "O", "O", "Ti", "Ti", "Ti", "Ti", "Ti", "Ti", "O", "O", "O", "O", "O", "O", "O", "O", "O", "O", "O", "O", "Au", "Au", "Au", "Au", "Au", "Au", "Au", "Au", "Au", "Au", "Au", "Au", "Au", "Au", "Au", "Au", "Au", "Au", "Au", "Au", "Au", "Au", "Au", "Au", "Au", "Au", "Au", "Au", "Au", "Au", "Au", "Au", "Au", "Au", "Au", "Au", "Au", "Au", "Au", "Au", "Au", "Au", "Au", "Au", "Au", "Au", "Au", "Au"], "positions_angstrom": [[-3.896, 3.898, 5.688], [-3.896, 7.795, 5.688], [-3.896, 11.692, 5.688], [-7.793, 7.795, 5.688], [0.001, 3.898, 5.688], [0.001, 7.795, 5.688], [-1.949, 5.846, 5.5], [-1.949, 9.743, 5.5], [-1.949, 13.64, 5.5], [-5.846, 9.743, 5.5], [1.948, 5.846, 5.5], [1.948, 9.743, 5.5], [-1.947, 5.846, 7.4], [-1.947, 9.743, 7.4], [-5.844, 5.846, 7.4], [-5.844, 9.743, 7.4], [1.95, 5.846, 7.4], [-1.947, 1.949, 7.4], [-3.897, 5.846, 7.446], [-3.897, 9.743, 7.446], [-3.897, 13.64, 7.446], [0.0, 1.949, 7.446], [0.0, 5.846, 7.446], [0.0, 9.743, 7.446], [-1.947, 3.897, 7.447], [-1.947, 7.794, 7.447], [-1.947, 11.691, 7.447], [-5.844, 7.794, 7.447], [-5.844, 11.691, 7.447], [1.95, 7.794, 7.447], [-3.897, 3.897, 9.417], [-3.897, 7.794, 9.417], [-3.897, 11.691, 9.417], [0.0, 0.0, 9.417], [0.0, 3.897, 9.417], [0.0, 7.794, 9.417], [-1.949, 5.846, 9.417], [-1.949, 9.743, 9.417], [-5.846, 5.846, 9.417], [-5.846, 9.743, 9.417], [1.948, 5.846, 9.417], [-1.949, 1.948, 9.417], [-1.942, 5.826, 11.332], [-1.945, 9.73, 11.343], [-5.841, 5.826, 11.343], [-5.845, 9.73, 11.337], [1.952, 5.824, 11.34], [-1.939, 1.939, 11.338], [-3.896, 5.86, 11.37], [-3.903, 9.75, 11.373], [-3.901, 13.654, 11.368], [-0.002, 1.96, 11.35], [-0.002, 5.857, 11.358], [0.004, 9.751, 11.379], [-1.953, 3.907, 11.339], [-1.948, 7.8, 11.384], [-1.949, 11.7, 11.35], [-5.848, 7.807, 11.383], [1.949, 3.907, 11.346], [1.948, 7.807, 11.4], [0.028, 11.672, 13.392], [-3.881, 7.772, 13.382], [-3.877, 11.669, 13.39], [-3.875, 15.559, 13.383], [0.022, 3.881, 13.412], [0.023, 7.773, 13.378], [-1.941, 5.803, 13.335], [-1.964, 9.788, 13.314], [-1.957, 13.631, 13.319], [-5.893, 9.805, 13.332], [1.917, 5.811, 13.327], [1.982, 9.831, 13.34], [-1.889, 5.81, 15.194], [-1.888, 9.687, 15.178], [-1.886, 13.57, 15.19], [-5.793, 9.671, 15.191], [2.01, 5.79, 15.193], [2.004, 9.676, 15.199], [-3.925, 5.882, 15.224], [-3.936, 9.781, 15.212], [-3.93, 13.666, 15.203], [-0.027, 1.96, 15.329], [-0.033, 5.926, 15.268], [-0.025, 9.769, 15.198], [-1.954, 3.948, 15.36], [-1.988, 7.835, 15.18], [-1.97, 11.726, 15.254], [-5.87, 7.828, 15.185], [1.889, 3.944, 15.322], [1.933, 7.835, 15.169], [-5.77, 24.912, 18.099], [-4.154, 22.25, 18.022], [-2.505, 19.681, 18.003], [-8.671, 24.91, 18.066], [-7.047, 22.3, 18.045], [-5.506, 19.667, 17.978], [-3.826, 17.082, 17.992], [-9.978, 22.311, 18.043], [-4.513, 27.521, 18.065], [-2.872, 24.861, 18.052], [-1.244, 22.282, 18.046], [-7.382, 27.523, 18.064], [-5.932, 26.613, 20.412], [-4.293, 23.97, 20.394], [-2.676, 21.398, 20.371], [-8.859, 26.628, 20.384], [-7.226, 24.001, 20.407], [-5.596, 21.376, 20.357], [-3.99, 18.822, 20.326], [-10.159, 24.039, 20.367], [-8.521, 21.424, 20.392], [-6.905, 18.8, 20.371], [-1.368, 24.019, 20.371], [-7.545, 29.231, 20.391], [-6.08, 28.318, 22.713], [-4.456, 25.72, 22.713], [-2.832, 23.122, 22.713], [-1.208, 20.524, 22.713], [-7.379, 25.72, 22.713], [-5.755, 23.122, 22.713], [-4.131, 20.524, 22.713], [-2.507, 17.926, 22.713], [-8.678, 23.122, 22.713], [-7.054, 20.524, 22.713], [-5.43, 17.926, 22.713], [-3.806, 15.328, 22.713], [-5.863, 24.854, 25.081], [-4.239, 22.256, 25.081], [-2.616, 19.658, 25.081], [-8.786, 24.854, 25.081], [-7.162, 22.256, 25.081], [-5.538, 19.658, 25.081], [-3.914, 17.06, 25.081], [-10.085, 22.256, 25.081], [-4.564, 27.452, 25.081], [-2.94, 24.854, 25.081], [-1.316, 22.256, 25.081], [-7.487, 27.452, 25.081]]}, "structure_relaxed_by_DFT": {"cell_angstrom": [[3.897, 7.794, 0.0], [-7.794, 7.794, 0.0], [0.0, 0.0, 30.581]], "elements": ["Sr", "Sr", "Sr", "Sr", "Sr", "Sr", "O", "O", "O", "O", "O", "O", "Ti", "Ti", "Ti", "Ti", "Ti", "Ti", "O", "O", "O", "O", "O", "O", "O", "O", "O", "O", "O", "O", "Sr", "Sr", "Sr", "Sr", "Sr", "Sr", "O", "O", "O", "O", "O", "O", "Ti", "Ti", "Ti", "Ti", "Ti", "Ti", "O", "O", "O", "O", "O", "O", "O", "O", "O", "O", "O", "O", "Sr", "Sr", "Sr", "Sr", "Sr", "Sr", "O", "O", "O", "O", "O", "O", "Ti", "Ti", "Ti", "Ti", "Ti", "Ti", "O", "O", "O", "O", "O", "O", "O", "O", "O", "O", "O", "O", "Au", "Au", "Au", "Au", "Au", "Au", "Au", "Au", "Au", "Au", "Au", "Au", "Au", "Au", "Au", "Au", "Au", "Au", "Au", "Au", "Au", "Au", "Au", "Au", "Au", "Au", "Au", "Au", "Au", "Au", "Au", "Au", "Au", "Au", "Au", "Au", "Au", "Au", "Au", "Au", "Au", "Au", "Au", "Au", "Au", "Au", "Au", "Au"], "positions_angstrom": [[-3.896, 3.898, 5.688], [-3.896, 7.795, 5.688], [-3.896, 11.692, 5.688], [-7.793, 7.795, 5.688], [0.001, 3.898, 5.688], [0.001, 7.795, 5.688], [-1.949, 5.846, 5.5], [-1.949, 9.743, 5.5], [-1.949, 13.64, 5.5], [-5.846, 9.743, 5.5], [1.948, 5.846, 5.5], [1.948, 9.743, 5.5], [-1.947, 5.846, 7.4], [-1.947, 9.743, 7.4], [-5.844, 5.846, 7.4], [-5.844, 9.743, 7.4], [1.95, 5.846, 7.4], [-1.947, 1.949, 7.4], [-3.897, 5.846, 7.446], [-3.897, 9.743, 7.446], [-3.897, 13.64, 7.446], [0.0, 1.949, 7.446], [0.0, 5.846, 7.446], [0.0, 9.743, 7.446], [-1.947, 3.897, 7.447], [-1.947, 7.794, 7.447], [-1.947, 11.691, 7.447], [-5.844, 7.794, 7.447], [-5.844, 11.691, 7.447], [1.95, 7.794, 7.447], [-3.897, 3.897, 9.417], [-3.897, 7.794, 9.417], [-3.897, 11.691, 9.417], [0.0, 0.0, 9.417], [0.0, 3.897, 9.417], [0.0, 7.794, 9.417], [-1.949, 5.846, 9.417], [-1.949, 9.743, 9.417], [-5.846, 5.846, 9.417], [-5.846, 9.743, 9.417], [1.948, 5.846, 9.417], [-1.949, 1.948, 9.417], [-1.926, 5.826, 11.323], [-1.915, 9.732, 11.331], [-5.824, 5.827, 11.331], [-5.815, 9.733, 11.324], [1.964, 5.824, 11.328], [-1.909, 1.94, 11.327], [-3.907, 5.859, 11.36], [-3.919, 9.747, 11.36], [-3.915, 13.651, 11.372], [-0.016, 1.958, 11.337], [-0.015, 5.855, 11.335], [-0.013, 9.747, 11.377], [-1.972, 3.903, 11.328], [-1.964, 7.799, 11.379], [-1.966, 11.698, 11.328], [-5.866, 7.804, 11.375], [1.934, 3.903, 11.33], [1.932, 7.803, 11.391], [0.031, 11.676, 13.379], [-3.882, 7.775, 13.366], [-3.88, 11.673, 13.376], [-3.872, 15.564, 13.368], [0.016, 3.883, 13.406], [0.016, 7.772, 13.366], [-1.933, 5.792, 13.32], [-1.989, 9.807, 13.3], [-1.952, 13.615, 13.302], [-5.903, 9.814, 13.322], [1.877, 5.79, 13.312], [1.99, 9.832, 13.322], [-1.902, 5.83, 15.178], [-1.899, 9.697, 15.158], [-1.889, 13.579, 15.168], [-5.802, 9.672, 15.174], [2.009, 5.81, 15.169], [1.983, 9.677, 15.173], [-3.92, 5.869, 15.189], [-3.944, 9.781, 15.2], [-3.937, 13.642, 15.143], [-0.028, 1.934, 15.31], [-0.042, 5.944, 15.277], [-0.022, 9.758, 15.148], [-1.941, 3.934, 15.315], [-1.997, 7.833, 15.12], [-1.964, 11.718, 15.244], [-5.87, 7.812, 15.141], [1.857, 3.934, 15.31], [1.936, 7.818, 15.114], [-5.744, 24.862, 17.964], [-4.148, 22.191, 17.8], [-2.448, 19.695, 17.782], [-8.614, 24.932, 17.907], [-7.055, 22.276, 17.856], [-5.542, 19.625, 17.779], [-3.79, 17.108, 17.792], [-9.958, 22.359, 17.888], [-4.526, 27.481, 17.88], [-2.868, 24.812, 17.9], [-1.219, 22.326, 17.888], [-7.351, 27.576, 17.877], [-5.947, 26.595, 20.195], [-4.289, 23.912, 20.19], [-2.678, 21.387, 20.142], [-8.861, 26.652, 20.162], [-7.235, 23.967, 20.202], [-5.598, 21.34, 20.125], [-3.992, 18.835, 20.09], [-10.162, 24.07, 20.153], [-8.523, 21.396, 20.173], [-6.92, 18.777, 20.159], [-1.353, 24.033, 20.171], [-7.541, 29.24, 20.184], [-6.084, 28.303, 22.452], [-4.461, 25.705, 22.452], [-2.837, 23.107, 22.452], [-1.213, 20.509, 22.452], [-7.384, 25.705, 22.452], [-5.76, 23.107, 22.452], [-4.136, 20.509, 22.452], [-2.512, 17.911, 22.452], [-8.683, 23.107, 22.452], [-7.059, 20.509, 22.452], [-5.435, 17.911, 22.452], [-3.811, 15.313, 22.452], [-5.868, 24.839, 24.82], [-4.244, 22.241, 24.82], [-2.62, 19.643, 24.82], [-8.791, 24.839, 24.82], [-7.167, 22.241, 24.82], [-5.543, 19.643, 24.82], [-3.92, 17.045, 24.82], [-10.09, 22.241, 24.82], [-4.569, 27.437, 24.82], [-2.945, 24.839, 24.82], [-1.322, 22.241, 24.82], [-7.492, 27.437, 24.82]]}, "run_times": ["search of a film's placings with PET-MAD (138 atoms): 122 s on 16 vCPUs (AMD EPYC).", "r²SCAN+rVV10 relaxation of a slab, 5 runs (48 to 138 atoms): 65 to 811 s each on 16 vCPUs (AMD EPYC).", "r²SCAN+rVV10 levels of a slab (138 atoms): 161 s on 16 vCPUs (AMD EPYC)."]}